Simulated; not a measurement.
{"formula": "CsAgAsSe3", "space_group": "C2/m", "property": "relaxed structure and formation energy", "method": {"name": "r²SCAN+rVV10", "program": "dft"}, "notes": ["A learned potential took the relaxation's first steps, and DFT finished it. No distortion of lower symmetry was looked for, except any that an order of spins or orbitals brings, so the crystal may be unstable against one.", "The hull is built from a list of measured and predicted phases of these elements, in the same method. Most of those were relaxed by a learned potential and then loosely by DFT, which in a few left the potential's cell as it was.", "In our tests the cohesive energies of 22 transition metals missed by 0.4 eV per atom on average, and a compound carries its elements' errors in proportion.", "A label such as Se1 counts that element's sites, in the structure's order.", "The formation energy is relative to bcc Cs, fcc Ag, grey As and trigonal Se.", "Our list of phases has no other structure of this formula, so none was compared.", "r²SCAN+rVV10 puts Cu's and Ag's filled d levels too high, so such a compound's gap is typically 0.6 to 1.1 eV too narrow, and can close."], "caution": "Some of these results are doubtful; see the notes after them.", "values": {"formation_energy_eV_per_atom": -0.503, "energy_above_hull_meV_per_atom": 47, "cohesive_energy_eV_per_atom": 3.02, "band_gap_eV": 0.66, "gap_is_direct": false, "least_direct_gap_eV": 0.72, "density_g_per_cm3": 5.05, "volume_Å3_per_atom": 30.26, "magnetic_order": "none", "dimensions_of_bonding": 3, "is_polar": false, "nearest_neighbours_Å": {"As–Se": 2.28, "Ag–Se": 2.48, "Cs–Se": 3.66}, "neighbours": {"Cs": "9 Se at 3.66 to 3.81 Å", "Ag": "4 Se (2 at 2.48 and 2 at 3.31 Å, the nearest two 171° apart) and 1 Ag at 3.26 Å [AgSe₄, with angles of 77, 107, 121 and 171°]", "As": "3 Se (1 at 2.28 and 2 at 2.34 Å) and 1 As at 2.53 Å", "Se1": "1 As at 2.28 Å, 2 Ag at 3.31 Å and 3 Cs (1 at 3.66 and 2 at 3.81 Å)", "Se2": "1 As at 2.34 Å, 1 Ag at 2.48 Å (As–Se–Ag 105°) and 3 Cs (2 at 3.69 and 1 at 3.71 Å)"}, "shortest_distances_of_other_pairs_Å": {"Cs–Ag": 3.91, "Cs–As": 4.25}, "lowest_mixture_of_other_formulas": [{"formula": "CsAg2AsSe3", "space_group": "P2_1/c", "share_of_atoms": 0.583, "formation_energy_eV_per_atom": -0.5, "structure_is_by_analogy": true}, {"formula": "CsAsSe3", "space_group": "P2_1", "share_of_atoms": 0.417, "formation_energy_eV_per_atom": -0.619, "structure_is_from": "Alexandria"}], "energy_above_that_mixture_meV_per_atom": 47}, "structure": {"cell": {"a": 12.626, "b": 7.533, "c": 8.683, "beta": 118.43}, "sites": [["Cs", "4i", 0.2088, 0, 0.7361], ["Ag", "4g", 0, 0.2164, 0], ["As", "4i", 0.4648, 0, 0.3371], ["Se", "4i", 0.2594, 0, 0.1875], ["Se", "8j", 0.0618, 0.243, 0.3162]], "relaxed_in": "r²SCAN+rVV10", "before_relaxation": {"source": "a calculated one from the Alexandria database", "space_group": "C2/m", "cell": {"a": 13.29, "b": 7.736, "c": 8.624, "beta": 110.85}, "sites": [["Cs", "4i", 0.196, 0, 0.7244], ["Ag", "4g", 0, 0.2424, 0], ["As", "4i", 0.4757, 0, 0.3419], ["Se", "4i", 0.2928, 0, 0.2101], ["Se", "8j", 0.0672, 0.2458, 0.3085]]}}, "notes_on_the_results": {"notes": ["With a gap as narrow as this crystal's, r²SCAN+rVV10 can put the wrong valley lowest, as it does in Ge.", "Through its 4 Se, Ag shares an edge with 1 Ag, and corners with 4 As. Through its 3 Se, As shares corners with 4 Ag. That count leaves out Cs.", "No moments survive from a start with parallel spins.", "The band gap is indirect, from a point near k = (0.3, 0, −0.09) to a point near k = (0.25, 0, −0.5). The least direct gap lies at a point near k = (0.18, 0, −0.46). Here k is in the reciprocal axes of the conventional cell."], "on_the_method": {"known_error": "On compounds with a large volume per atom in our tests, it missed measured formation enthalpies by 0.06 eV per atom and volumes by 1.7% on average. Its competing phases and elements may have used any of our builds. Put on one zero, their energies agreed within 0.13 meV per atom in nine of ten, but about one magnetic run in fifty ended in another state."}}, "run_times": {"relaxation_and_ground_state": ["The learned potential PET-MAD, first guess at the structure, which DFT may not use (12 atoms): 14 s on 4 vCPUs (AMD EPYC).", "r²SCAN+rVV10 single point (12 atoms, 24 k-points, spin-polarised): 17 s on 4 vCPUs (Intel Xeon).", "r²SCAN+rVV10 single point, 2 runs (12 atoms): 6 s (128 k-points) and 11 s (5×5×5 k-mesh) on 16 vCPUs.", "r²SCAN+rVV10 relaxation, 2 runs (12 atoms): 10 s (60 k-points, 2 steps) and 21 s (48 k-points, 9 steps) on 16 vCPUs (Intel Xeon).", "r²SCAN+rVV10 single point with band energies, 3 runs (12 atoms, 60 k-points): from 16 s (bands at 54 k-points) to 68 s (bands at 30 k-points) on 16 vCPUs (Intel Xeon), summing to 1.9 min.", "Together these used 44 vCPU-minutes."]}}